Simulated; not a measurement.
{"formula": "Ba3In3Sn", "space_group": "C2/m", "property": "orbital make-up of the electronic states", "method": {"name": "r²SCAN, with Löwdin's projections of the states", "program": "our DFT code", "known_error": "In our tests on 61 crystals, our DFT code and VASP agreed within 0.05 eV on a centre and 1 point on a share nine times in ten, but another choice of orbitals often changes a share by 10 to 60% of itself, and typically moves a centre by 0.1 eV, or by 0.3 for an early metal's d and 0.7 for a metal's p."}, "notes": ["Our DFT code projects the states on free atoms' orbitals, made orthogonal by Löwdin's method, and our own script averages over energy, so counts and shares are approximate.", "A shell's centre is the mean energy of the middle 80% of its filled states, over all its element's atoms, and its marks are the means around their 10% and 90% points. Its count includes its share of the bonds, so a formally empty shell has one too.", "Energies are from the Fermi level, and states are counted down to −17 eV. A shell may have gaps between its marks, so its centre is a mean and needn't be a level. Weight in a distant band can pull a mark far out, and the centre too.", "Densities of states are of both spins, and are converged to about 5%, except beside narrow peaks and in dips. Those at the Fermi level are averaged over about 0.1 eV, so beside a steep edge they take in its tail.", "The rest of the states lies in shells that aren't named, such as most elements' outer s, or in no orbital, as between the atoms. Most metals' empty p shells aren't projected on, so their neighbours' counts and shares take in part of that weight.", "The empty d shell of Ba is projected on for the shares, and not for the counts.", "The d shell of Ba is wide enough to take in part of the neighbours' states, so its weight at the Fermi level can be too high.", "These states are calculated without spin–orbit coupling, which would split Ba 5p, In 5p and Sn 5p."], "values": {"filled_shells": {"Ba 5p": {"electrons_per_atom": 6.0, "centre_eV": -14.19, "lower_mark_eV": -14.5, "upper_mark_eV": -14.0}, "In 5s": {"electrons_per_atom": 1.5, "centre_eV": -5.03, "lower_mark_eV": -7.1, "upper_mark_eV": -2.4}, "In 5p": {"electrons_per_atom": 2.6, "centre_eV": -1.58, "lower_mark_eV": -6.7, "upper_mark_eV": -0.3}, "Sn 5s": {"electrons_per_atom": 1.4, "centre_eV": -7.34, "lower_mark_eV": -8.8, "upper_mark_eV": -3.8}, "Sn 5p": {"electrons_per_atom": 3.2, "centre_eV": -2.38, "lower_mark_eV": -6.0, "upper_mark_eV": -0.7}}, "states_at_the_fermi_level_per_eV_per_atom": 0.53, "mean_states_per_eV_per_atom_in_ranges_from_the_fermi_level": {"−1.5 to 0 eV": 0.67, "−0.3 to 0 eV": 0.66, "0 to 0.3 eV": 0.53, "0 to 1.5 eV": 0.7}, "shares_at_the_fermi_level_percent": {"In 5p": 42, "Ba 5d": 41, "Sn 5p": 8, "In 5s": 3, "Sn 5s": 1, "the rest": 5}, "states_at_the_fermi_level_per_eV_per_atom_of_its_element": {"Ba 5d": 0.5, "In 5s": 0.042, "In 5p": 0.52, "Sn 5s": 0.019, "Sn 5p": 0.28}}, "structure": {"cell": {"a": 13.447, "b": 4.807, "c": 17.292, "beta": 108.19}, "sites": [["Ba", "4i", 0.0135, 0, 0.3908], ["Ba", "4i", 0.1128, 0, 0.9241], ["Ba", "4i", 0.2382, 0, 0.2341], ["In", "4i", 0.3344, 0, 0.4595], ["In", "4i", 0.4013, 0, 0.9217], ["In", "4i", 0.4803, 0, 0.7699], ["Sn", "4i", 0.2864, 0, 0.6205]], "relaxed_in": "r²SCAN", "starting_structure": "a calculated one from the Alexandria database"}, "ground_state": {"method": "r²SCAN", "program": "our DFT code", "energy_above_hull_meV_per_atom": 100, "magnetic_order": "none"}, "notes_on_the_results": {"notes": ["Within 1.5 eV of the Fermi level the density of states, per eV and atom and averaged over about 0.1 eV, is highest (1.07) at +1.05 eV. Within 1.5 eV of the Fermi level it is lowest (0.48) at −1.25 eV."]}, "run_times": {"this_property": ["Our DFT code, r²SCAN single point with density of states, 2 runs (14 atoms, 8×8×8 k-mesh, 15×15×15 k-mesh for the density of states): 4.7 to 9.7 min each on 16 vCPUs.", "Of these, the runs added for the analysis of the shells (methods run: r²SCAN) used 2.6 vCPU-hours.", "Of these, the runs added for the analysis of the Fermi level (methods run: r²SCAN) used 75 vCPU-minutes.", "A calculation may also rest on runs that weren't added for it."]}}